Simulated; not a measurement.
{"formula": "AgCdGaTe3", "space_group": "Cm", "property": "band gap", "method": {"name": "HSE06, without phonons or spin–orbit coupling, but for the values that name the coupling", "program": "dft", "known_error": "In our tests on 80 compounds of Cu or Ag, HSE06 missed the measured gap by 0.35 eV on average, and was usually too narrow."}, "notes": ["The change that spin–orbit coupling makes to the gap is from HSE06 made self-consistent with it.", "The remaining notes are on the crystal's structure and ground state.", "The ground state's two gaps alone don't show whether spin–orbit coupling has inverted the bands."], "values": {"band_gap_eV": 0.75, "gap_type": "direct", "valence_top_at": "Γ", "conduction_bottom_at": "Γ", "least_direct_gap_eV": 0.75, "band_gap_with_spin_orbit_eV": 0.6, "least_direct_gap_with_spin_orbit_eV": 0.6}, "structure": {"cell": {"a": 14.826, "b": 4.427, "c": 6.432, "beta": 115.77}, "sites": [["Ag", "2a", 0, 0, 0], ["Cd", "2a", 0.3275, 0, 0.3241], ["Ga", "2a", 0.6592, 0, 0.6404], ["Te", "2a", 0.1594, 0, 0.8834], ["Te", "2a", 0.5007, 0, 0.2534], ["Te", "2a", 0.8246, 0, 0.5899]], "relaxed_in": "r²SCAN+rVV10", "starting_structure": "a calculated one, made by putting other elements into a structure from the Materials Project or the Crystallography Open Database and relaxing it with the learned potential PET-OMat"}, "ground_state": {"method": "r²SCAN+rVV10", "program": "dft", "energy_above_hull_meV_per_atom": 22, "band_gap_eV": 0.3, "band_gap_with_spin_orbit_eV": 0.2, "magnetic_order": "none"}, "run_times": {"this_property": ["HSE06 single point with band energies, 4 runs (6 atoms): from 57 s (48 k-points, bands at 2 k-points) to 83 s (72 k-points, bands at 5 k-points) on 16 vCPUs (AMD EPYC), summing to 4.5 min.", "HSE06 single point, 2 runs (6 atoms): 42 s (48 k-points) and 48 s (72 k-points) on 16 vCPUs.", "HSE06+SOC single point with band energies, 2 runs (6 atoms, 48 k-points): 6.1 min (bands at 1 k-point) and 8.2 min (bands at 5 k-points) on 16 vCPUs.", "Together these used 5.4 vCPU-hours."]}}